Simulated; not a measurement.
{"formula": "Ba7PdAg4", "space_group": "Cm", "property": "orbital make-up of the electronic states", "method": {"name": "r²SCAN, with Löwdin's projections of the states", "program": "our DFT code", "known_error": "In our tests on 61 crystals, our DFT code and VASP agreed within 0.05 eV on a centre and 1 point on a share nine times in ten, but another choice of orbitals often changes a share by 10 to 60% of itself, and typically moves a centre by 0.1 eV, or by 0.3 for an early metal's d and 0.7 for a metal's p."}, "notes": ["Our DFT code projects the states on free atoms' orbitals, made orthogonal by Löwdin's method, and our own script averages over energy, so counts and shares are approximate.", "A shell's centre is the mean energy of the middle 80% of its filled states, over all its element's atoms, and its marks are the means around their 10% and 90% points. Its count includes its share of the bonds, so a formally empty shell has one too.", "Energies are from the Fermi level, and states are counted down to −12 eV, or −17 for Ba 5p. A shell may have gaps between its marks, so its centre is a mean and needn't be a level. Weight in a distant band can pull a mark far out, and the centre too.", "Densities of states are of both spins, and are converged to about 5%, except beside narrow peaks and in dips. Those at the Fermi level are averaged over about 0.1 eV, so beside a steep edge they take in its tail.", "The rest of the states lies in shells that aren't named, such as most elements' outer s, or in no orbital, as between the atoms. Most metals' empty p shells aren't projected on, so their neighbours' counts and shares take in part of that weight.", "The empty d shell of Ba is projected on for the shares, and not for the counts.", "The d shell of Ba is wide enough to take in part of the neighbours' states, so its weight at the Fermi level can be too high.", "These states are calculated without spin–orbit coupling, which would split Ba 5p."], "structure": {"cell": {"a": 15.725, "b": 4.663, "c": 14.347, "beta": 105.47}, "sites": [["Ba", "2a", 0, 0, 0], ["Ba", "2a", 0.0674, 0, 0.5573], ["Ba", "2a", 0.2839, 0, 0.4094], ["Ba", "2a", 0.3786, 0, 0.7263], ["Ba", "2a", 0.5357, 0, 0.2682], ["Ba", "2a", 0.6886, 0, 0.8256], ["Ba", "2a", 0.7585, 0, 0.1349], ["Pd", "2a", 0.145, 0, 0.2021], ["Ag", "2a", 0.0339, 0, 0.7783], ["Ag", "2a", 0.3334, 0, 0.9711], ["Ag", "2a", 0.7316, 0, 0.582], ["Ag", "2a", 0.9129, 0, 0.3471]], "relaxed_in": "r²SCAN", "starting_structure": "a calculated one from the Alexandria database"}, "values": {"filled_shells": {"Ba 5p": {"electrons_per_atom": 6.0, "centre_eV": -14.5, "lower_mark_eV": -14.7, "upper_mark_eV": -14.3}, "Pd 4d": {"electrons_per_atom": 9.7, "centre_eV": -2.89, "lower_mark_eV": -3.0, "upper_mark_eV": -2.7}, "Ag 4d": {"electrons_per_atom": 9.9, "centre_eV": -5.02, "lower_mark_eV": -5.3, "upper_mark_eV": -4.8}}, "states_at_the_fermi_level_per_eV_per_atom": 0.7, "mean_states_per_eV_per_atom_in_ranges_from_the_fermi_level": {"−1.5 to 0 eV": 0.44, "−0.3 to 0 eV": 0.69, "0 to 0.3 eV": 0.79, "0 to 1.5 eV": 1.34}, "shares_at_the_fermi_level_percent": {"Ba 5d": 64, "Ag 4d": 1, "the rest": 35}, "states_at_the_fermi_level_per_eV_per_atom_of_its_element": {"Ba 5d": 0.77, "Pd 4d": 0.033, "Ag 4d": 0.015}}, "ground_state": {"method": "r²SCAN", "program": "our DFT code", "energy_above_hull_meV_per_atom": 64, "magnetic_order": "none"}, "notes_on_the_results": {"notes": ["Within 1.5 eV of the Fermi level the density of states, per eV and atom and averaged over about 0.1 eV, is highest (1.64) at +1.30 eV. Unaveraged, it is under 0.002, as in a gap or a very light band, from about −1.67 to −1.37 eV."]}, "run_times": {"this_property": ["Our DFT code, r²SCAN single point with density of states, 2 runs (12 atoms, 192 k-points, 1,125-point k-mesh for the density of states): 4.0 to 4.4 min each on 16 vCPUs (Intel Xeon).", "Of these, the runs added for the analysis of the shells (methods run: r²SCAN) used 65 vCPU-minutes.", "Of these, the runs added for the analysis of the Fermi level (methods run: r²SCAN) used 70 vCPU-minutes.", "A calculation may also rest on runs that weren't added for it."]}}